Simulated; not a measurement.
{"formula": "Y5Ag2Sb", "space_group": "I4/mcm", "property": "plasma frequency and Fermi velocity", "method": {"name": "r²SCAN", "program": "The DFT code and BoltzTraP2 26.3.1", "known_error": "In our tests on 28 metals, its plasma frequencies missed the measured ones by 13% in the median and were mostly too high, most of all in the magnets Fe and FeSn, at 1.7 and 2.6 times the measured."}, "notes": ["BoltzTraP2 interpolated the bands from 330 irreducible k-points. The sums over the Fermi surface are at 300 K, without spin–orbit coupling. The plasma frequency is Drude's, unscreened. All electrons are taken to have one mean free path λ, which isn't calculated. Correlations that make electrons heavier are left out."], "values": {"plasma_frequency_eV": 2.1, "rms_fermi_velocity_1e5_m_per_s": 2.31, "resistivity_times_mean_free_path_1e-16_ohm_m2": 27.9, "lowest_plasma_frequency_eV": 1.9, "highest_plasma_frequency_eV": 2.44, "resistivity_times_mean_free_path_along_best_axis_1e-16_ohm_m2": 22.0, "resistivity_times_mean_free_path_along_worst_axis_1e-16_ohm_m2": 32.2}, "structure": {"cell": {"a": 8.094, "c": 13.136}, "sites": [["Y", "4c", 0, 0, 0], ["Y", "16l", 0.1554, 0.6554, 0.1466], ["Ag", "8h", 0.3663, 0.8663, 0], ["Sb", "4a", 0, 0, 0.25]], "relaxed_in": "r²SCAN", "starting_structure": "a calculated one from the Alexandria database"}, "ground_state": {"method": "r²SCAN", "program": "dft", "energy_above_hull_meV_per_atom": 17, "magnetic_order": "none"}, "notes_on_the_results": {"notes": ["The plasma frequency is 1.90 eV in the ab plane and 2.44 along c, with a root mean square of 2.10. On their own k-mesh, these sums have 0.85 states per eV and atom at the Fermi level.", "The resistivity times λ is 32.2 × 10⁻¹⁶ Ω m² in the ab plane and 22.0 along c, with a harmonic mean of 27.9."]}, "run_times": {"this_property": ["r²SCAN single point with band energies, 7 runs (16 atoms, 5×5×5 k-mesh): from 8 s (bands at 27 k-points) to 58 s (bands at 320 k-points) on 16 vCPUs, summing to 4.0 min.", "BoltzTraP2, band interpolation and Boltzmann transport, 4 runs (16 atoms): from 3 s (10 bands, 27 irreducible k-points) to 3 s (11 bands, 330 irreducible k-points) on 4 vCPUs (Intel Xeon), summing to 12 s.", "Together these used 66 vCPU-minutes."]}}